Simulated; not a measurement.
{"series": "Core levels after a step on β-Si₃N₄(0001) with 6.0 NH₂ and 6.0 NH per nm²: first GaL₃ binds at N–H and loses L as HL; and in this step NH₃ replaces the grafted group's L with NH₂, releasing HL", "what_changes": "the ligand L", "about": "These values are gathered from the members' own records, and the series may have further members that aren't given here. A pair of members is compared in the methods that have both. The methods disagree on it if two put it in opposite orders, each by more than any stated margin, and it's otherwise too close to tell if one is within that margin. Signs are counted likewise. A percentage is null where the mean size is within the margin. Agreement between methods doesn't show that they're right.", "quantities": [{"quantity": "Ga 2p3/2 binding energy from the clean face's vacuum level, in eV", "methods_and_checks": ["Plane-wave PAW DFT in VASP 6.6.1, as the difference of total energies with and without a core hole, corrected on a surface for the hole's periodic images. Each functional takes the same structure, which r²SCAN+rVV10 in our DFT code relaxed, mostly from a learned potential's proposal. Each element's binding energies are tied to one measured line, so the functionals' agreement on their size shows little, and it's their changes between members that test them. The runs have a frozen core, and on our test molecules r²SCAN's 2p shifts of Al, Si, P and S were on average 6 to 7% larger than all-electron PySCF's, by up to 0.6 eV, and some metals' were off by as large a share or more. A small shift whose initial- and final-state parts nearly cancel can be off by a larger one. A member with unlike atoms of an element gives the sort that its note names. Unless the quantity names an element, that atom can be of another element from one member to the next, as the one that binds comes first. Outside metals each face has its own zero, its vacuum level, so a change of binding energy between faces includes that of their potentials, and spectra wouldn't show it as it stands. Members can differ in their site and coverage, and their own records have the known errors."], "members": [{"member": "Et", "note": "2p3/2 of Ga in C2H7GaN, bonded to N and C, and to 2 N of the surface; its sort is unchecked against measurements", "r²SCAN": 1120.68, "HSE06": 1120.7, "PBEsol": 1120.54}, {"member": "Me", "note": "2p3/2 of Ga in CH5GaN, bonded to N and C, and to 2 N of the surface; its sort is unchecked against measurements", "r²SCAN": 1120.74, "HSE06": 1120.75, "PBEsol": 1120.6}], "agreement": {"margin": 0.1, "all methods": {"on_each_member's_sign": {"agree": 2, "disagree": 0}, "on_each_pair's_order": {"agree": 0, "disagree": 0, "too_close_to_tell": 1}}, "HSE06 against r²SCAN": {"on_each_member's_sign": {"agree": 2, "disagree": 0}, "on_each_pair's_order": {"agree": 0, "disagree": 0, "too_close_to_tell": 1}, "mean_difference": 0.015, "mean_absolute_difference_as_percent_of_the_mean_size": 0.0, "mean_absolute_difference_in_changes_between_members_as_percent_of_their_mean_size": null}, "PBEsol against r²SCAN": {"on_each_member's_sign": {"agree": 2, "disagree": 0}, "on_each_pair's_order": {"agree": 0, "disagree": 0, "too_close_to_tell": 1}, "mean_difference": -0.14, "mean_absolute_difference_as_percent_of_the_mean_size": 0.0, "mean_absolute_difference_in_changes_between_members_as_percent_of_their_mean_size": null}}}, {"quantity": "N 1s binding energy from the clean face's vacuum level, in eV", "methods_and_checks": ["Plane-wave PAW DFT in VASP 6.6.1, as the difference of total energies with and without a core hole, corrected on a surface for the hole's periodic images. Each functional takes the same structure, which r²SCAN+rVV10 in our DFT code relaxed, mostly from a learned potential's proposal. Each element's binding energies are tied to one measured line, so the functionals' agreement on their size shows little, and it's their changes between members that test them. The runs have a frozen core, and on our test molecules r²SCAN's 2p shifts of Al, Si, P and S were on average 6 to 7% larger than all-electron PySCF's, by up to 0.6 eV, and some metals' were off by as large a share or more. A small shift whose initial- and final-state parts nearly cancel can be off by a larger one. A member with unlike atoms of an element gives the sort that its note names. Unless the quantity names an element, that atom can be of another element from one member to the next, as the one that binds comes first. Outside metals each face has its own zero, its vacuum level, so a change of binding energy between faces includes that of their potentials, and spectra wouldn't show it as it stands. Members can differ in their site and coverage, and their own records have the known errors."], "members": [{"member": "Et", "note": "1s of N in C2H7GaN, bonded to 2 H and Ga; its sort is unchecked against measurements", "r²SCAN": 401.22, "HSE06": 401.23, "PBEsol": 401.31}, {"member": "Me", "note": "1s of N in CH5GaN, bonded to 2 H and Ga; its sort is unchecked against measurements", "r²SCAN": 401.23, "HSE06": 401.23, "PBEsol": 401.33}], "agreement": {"margin": 0.1, "all methods": {"on_each_member's_sign": {"agree": 2, "disagree": 0}, "on_each_pair's_order": {"agree": 0, "disagree": 0, "too_close_to_tell": 1}}, "HSE06 against r²SCAN": {"on_each_member's_sign": {"agree": 2, "disagree": 0}, "on_each_pair's_order": {"agree": 0, "disagree": 0, "too_close_to_tell": 1}, "mean_difference": 0.005, "mean_absolute_difference_as_percent_of_the_mean_size": 0.0, "mean_absolute_difference_in_changes_between_members_as_percent_of_their_mean_size": null}, "PBEsol against r²SCAN": {"on_each_member's_sign": {"agree": 2, "disagree": 0}, "on_each_pair's_order": {"agree": 0, "disagree": 0, "too_close_to_tell": 1}, "mean_difference": 0.095, "mean_absolute_difference_as_percent_of_the_mean_size": 0.0, "mean_absolute_difference_in_changes_between_members_as_percent_of_their_mean_size": null}}}, {"quantity": "C 1s binding energy from the clean face's vacuum level, in eV", "methods_and_checks": ["Plane-wave PAW DFT in VASP 6.6.1, as the difference of total energies with and without a core hole, corrected on a surface for the hole's periodic images. Each functional takes the same structure, which r²SCAN+rVV10 in our DFT code relaxed, mostly from a learned potential's proposal. Each element's binding energies are tied to one measured line, so the functionals' agreement on their size shows little, and it's their changes between members that test them. The runs have a frozen core, and on our test molecules r²SCAN's 2p shifts of Al, Si, P and S were on average 6 to 7% larger than all-electron PySCF's, by up to 0.6 eV, and some metals' were off by as large a share or more. A small shift whose initial- and final-state parts nearly cancel can be off by a larger one. A member with unlike atoms of an element gives the sort that its note names. Unless the quantity names an element, that atom can be of another element from one member to the next, as the one that binds comes first. Outside metals each face has its own zero, its vacuum level, so a change of binding energy between faces includes that of their potentials, and spectra wouldn't show it as it stands. Members can differ in their site and coverage, and their own records have the known errors."], "members": [{"member": "Et", "note": "1s of C in C2H7GaN, bonded to 2 H, C and Ga; its sort is unchecked against measurements", "r²SCAN": 287.95, "HSE06": 287.97, "PBEsol": 288.07}, {"member": "Me", "note": "1s of C in CH5GaN, bonded to 3 H and Ga; its sort is unchecked against measurements", "r²SCAN": 287.88, "HSE06": 287.88, "PBEsol": 287.96}], "agreement": {"margin": 0.1, "all methods": {"on_each_member's_sign": {"agree": 2, "disagree": 0}, "on_each_pair's_order": {"agree": 0, "disagree": 0, "too_close_to_tell": 1}}, "HSE06 against r²SCAN": {"on_each_member's_sign": {"agree": 2, "disagree": 0}, "on_each_pair's_order": {"agree": 0, "disagree": 0, "too_close_to_tell": 1}, "mean_difference": 0.01, "mean_absolute_difference_as_percent_of_the_mean_size": 0.0, "mean_absolute_difference_in_changes_between_members_as_percent_of_their_mean_size": null}, "PBEsol against r²SCAN": {"on_each_member's_sign": {"agree": 2, "disagree": 0}, "on_each_pair's_order": {"agree": 0, "disagree": 0, "too_close_to_tell": 1}, "mean_difference": 0.1, "mean_absolute_difference_as_percent_of_the_mean_size": 0.0, "mean_absolute_difference_in_changes_between_members_as_percent_of_their_mean_size": null}}}, {"quantity": "shift from the substrate's own line, of a surface atom that the species has changed, in eV", "methods_and_checks": ["Plane-wave PAW DFT in VASP 6.6.1, as the difference of total energies with and without a core hole, corrected on a surface for the hole's periodic images. Each functional takes the same structure, which r²SCAN+rVV10 in our DFT code relaxed, mostly from a learned potential's proposal. Each element's binding energies are tied to one measured line, so the functionals' agreement on their size shows little, and it's their changes between members that test them. The runs have a frozen core, and on our test molecules r²SCAN's 2p shifts of Al, Si, P and S were on average 6 to 7% larger than all-electron PySCF's, by up to 0.6 eV, and some metals' were off by as large a share or more. A small shift whose initial- and final-state parts nearly cancel can be off by a larger one. A member with unlike atoms of an element gives the sort that its note names. Unless the quantity names an element, that atom can be of another element from one member to the next, as the one that binds comes first. Outside metals each face has its own zero, its vacuum level, so a change of binding energy between faces includes that of their potentials, and spectra wouldn't show it as it stands. Members can differ in their site and coverage, and their own records have the known errors."], "members": [{"member": "Et", "note": "1s of surface N bonded to 2 Si, and to Ga of the species; its sort is unchecked against measurements", "r²SCAN": -0.29, "HSE06": -0.25, "PBEsol": -0.24}, {"member": "Me", "note": "1s of surface N bonded to 2 Si, and to Ga of the species; its sort is unchecked against measurements", "r²SCAN": -0.28, "HSE06": -0.26, "PBEsol": -0.22}], "agreement": {"margin": 0.1, "all methods": {"on_each_member's_sign": {"agree": 2, "disagree": 0}, "on_each_pair's_order": {"agree": 0, "disagree": 0, "too_close_to_tell": 1}}, "HSE06 against r²SCAN": {"on_each_member's_sign": {"agree": 2, "disagree": 0}, "on_each_pair's_order": {"agree": 0, "disagree": 0, "too_close_to_tell": 1}, "mean_difference": 0.03, "mean_absolute_difference_as_percent_of_the_mean_size": 10.5, "mean_absolute_difference_in_changes_between_members_as_percent_of_their_mean_size": null}, "PBEsol against r²SCAN": {"on_each_member's_sign": {"agree": 2, "disagree": 0}, "on_each_pair's_order": {"agree": 0, "disagree": 0, "too_close_to_tell": 1}, "mean_difference": 0.055, "mean_absolute_difference_as_percent_of_the_mean_size": 19.3, "mean_absolute_difference_in_changes_between_members_as_percent_of_their_mean_size": null}}}]}